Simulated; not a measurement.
{"material": "amorphous SiO₂/largely crystalline HfO₂ with an oxide layer of 75% Pb and 25% V", "family": "dipole layers between amorphous silica and largely crystalline hafnia", "design": {"dopant": "Pb", "codopant": "V", "share": 25}, "added_cations_1e14_per_cm2": {"Pb": 5.44, "V": 1.81}, "method": "Learned potentials made this structure. NEP89 quenched the two films, and PET-MAD relaxed them, and then, with every mass set to 25 u, melted the middle of the stack at 5000 K, held it at 3200 K for 4.5 ps, cooled it to 1400 K in 9 ps and then to 100 K, and relaxed it. r²SCAN at 500 eV (PAW, Γ point, dipole correction) then relaxed it for up to 12 steps, towards 0.12 eV/Å. Atoms tagged 0 stayed where the potentials put them, and those tagged 2 moved as one body. The undoped stacks' and crystalline oxides' values were calculated beforehand in the DFT code, with the same PAW files. A threshold shift is the vacuum step of a blank, which is the same stack with a layer of HfO₂, less this stack's.", "check_against_measurements": "This method missed its check: for six elements, differences between mean shifts were 0.32 V off, where 0.25 was allowed and predicting no change gives 0.44. That supports a large change's direction, and not its size. The other quantities are unchecked. No measured shift was compared for Pb. No measured shift was compared for V.", "limits": "There is no silicon channel, gate metal or fixed charge, and the layer was put at the interface by hand. The potentials have no explicit long-range electrostatics. PET-MAD's energies favour large dipoles more than r²SCAN's do, so it probably exaggerates differences between layers. The slab's free faces can set its gap. The melt's height is fixed by an assumed volume for each oxide, which the added thickness mostly repeats.", "note": "This is one small glass. Its step scatters from glass to glass by 0.6 to 1.2 V, depending on the layer, so only the mean of many is a prediction. A state's shares are as the DFT code divides it among the atoms, and another division would give other shares.", "zero_of_the_shifts": "The blank only adds HfO₂ to HfO₂, which should shift nothing, yet its vacuum step lies 0.26 ± 0.05 V from that of the stack with no layer, for an unknown cause. So the zero of these shifts is unsure by about that much, and those from the blank were mostly more negative than the measured ones.", "threshold_shift_of_all_cells_V": {"mean": -0.784, "standard_error": 0.07, "cells": 127, "mean_from_the_stack_with_no_layer": -0.523}, "r2SCAN": {"vacuum_step_hafnia_less_silica_eV": -0.93, "slab_gap_eV": 3.015, "highest_filled_state_shares": {"O": 0.89, "Si": 0.01, "Hf": 0.03, "Pb": 0.07, "V": 0.01}, "lowest_empty_state_shares": {"O": 0.25, "Si": 0.0, "Hf": 0.02, "Pb": 0.05, "V": 0.68}, "threshold_shift_V": -0.892, "largest_force_left_eV_per_angstrom": 0.053, "dopants": {"Pb": {"effective_coordination_number": 3.1, "oxygen_bond_angstrom": 2.298, "share_of_its_oxygens_on_Si": 0.32, "share_of_its_oxygens_on_Hf": 0.63}, "V": {"effective_coordination_number": 3.63, "oxygen_bond_angstrom": 1.719, "share_of_its_oxygens_on_Si": 0.12, "share_of_its_oxygens_on_Hf": 0.5}}, "Si_O_Si_bridges": 43, "oxygens_on_one_Si": 9, "O_O_bonds": 0}, "structure_from_the_learned_potentials": {"cell_angstrom": [10.5, 10.5, 30.0], "elements": "O O Si O O O O O O Si Si Si Si O O Si O Si O O O Si Si O O Si O O Si O O O O Si O Si Si O O Si O O O O O O O O Si O O O Si O O O O Si Si Si Si O Si Si O O O O O Si O O Hf O O Hf O Hf Hf O O O Hf Hf O O Hf O Hf O Hf O O O Hf O Hf O O O O O Hf O O O O O O O O O O O O O O O O Hf O O Hf Hf O O O Hf O O Hf Hf O O O Hf O O Hf Hf O Hf Hf Hf Pb V O O Pb Pb O O V Pb Pb O O Pb O O O O O", "tags": "1100100101001000111011101110101010011110011010010110010101100001001110102121212121212111222222121111122122221112111121111112112222112222122121221111111111111111111", "positions_angstrom": [[1.643, 3.266, 12.489], [4.542, 8.63, 10.075], [0.344, 5.976, 6.368], [9.718, 9.804, 5.557], [5.51, 0.005, 11.876], [4.152, 6.838, 8.055], [7.251, 0.693, 5.441], [8.924, 4.28, 11.47], [0.529, 8.757, 7.676], [8.872, 0.404, 13.45], [0.458, 9.596, 9.048], [3.5, 6.407, 6.628], [5.756, 6.369, 12.906], [6.832, 5.11, 6.918], [0.654, 3.058, 8.1], [5.507, 4.121, 6.787], [6.96, 10.472, 9.87], [9.537, 8.593, 11.479], [7.967, 5.584, 9.361], [6.113, 8.684, 8.061], [2.698, 2.278, 9.433], [4.204, 3.106, 9.565], [8.145, 5.674, 10.984], [4.323, 5.068, 6.172], [0.535, 8.6, 12.152], [1.764, 9.537, 11.611], [5.117, 5.095, 16.091], [5.189, 3.599, 8.295], [1.075, 2.073, 9.266], [5.562, 2.706, 5.915], [9.773, 1.81, 12.773], [8.28, 10.356, 7.645], [7.523, 1.014, 14.051], [6.818, 10.139, 8.328], [4.544, 0.043, 5.525], [1.138, 1.845, 12.928], [6.566, 5.702, 15.787], [5.471, 7.909, 12.436], [9.675, 9.154, 9.95], [5.759, 1.071, 6.078], [3.595, 9.379, 7.676], [4.376, 5.525, 13.092], [5.199, 2.054, 10.336], [9.48, 6.137, 7.298], [1.461, 0.605, 11.913], [8.721, 3.647, 7.649], [3.735, 7.748, 5.666], [1.756, 9.294, 10.003], [0.486, 8.895, 6.042], [10.402, 2.396, 10.409], [8.949, 7.066, 11.41], [1.92, 6.02, 6.846], [4.563, 8.34, 8.48], [7.679, 1.926, 11.302], [1.916, 9.595, 5.597], [3.87, 4.417, 10.38], [0.292, 7.362, 5.472], [4.728, 9.08, 11.631], [6.318, 1.049, 10.887], [8.717, 0.44, 6.173], [3.476, 9.358, 6.047], [0.119, 4.393, 5.89], [10.071, 3.192, 6.884], [9.137, 2.669, 11.386], [9.642, 1.796, 6.172], [0.574, 0.648, 8.672], [3.204, 9.161, 12.227], [1.473, 1.452, 14.431], [6.516, 6.517, 14.337], [8.234, 5.179, 7.786], [6.737, 5.712, 11.769], [5.866, 0.78, 7.674], [6.649, 5.75, 23.032], [1.431, 0.366, 19.045], [4.9, 6.864, 22.741], [6.57, 6.777, 19.059], [6.648, 4.378, 24.504], [4.845, 4.23, 20.454], [1.402, 3.087, 24.132], [6.568, 8.215, 20.546], [3.151, 4.378, 24.503], [6.732, 0.26, 20.831], [8.401, 8.337, 24.128], [0.795, 0.218, 15.9], [1.403, 9.592, 22.545], [10.457, 2.937, 20.222], [8.396, 4.079, 20.345], [0.157, 1.61, 17.142], [3.149, 5.75, 23.03], [3.15, 9.628, 24.504], [10.15, 0.504, 23.028], [10.15, 4.38, 24.505], [3.15, 1.937, 24.559], [6.65, 7.187, 24.557], [1.474, 9.422, 20.45], [1.402, 4.342, 22.548], [10.186, 6.77, 19.264], [10.086, 5.416, 20.896], [4.855, 8.056, 18.646], [1.354, 7.99, 18.941], [6.716, 5.447, 20.824], [8.398, 4.342, 22.549], [8.401, 3.086, 24.132], [1.107, 7.383, 14.985], [10.15, 1.939, 24.556], [3.149, 7.186, 24.555], [4.9, 1.615, 22.742], [10.15, 7.19, 24.556], [5.139, 2.455, 14.691], [6.822, 6.828, 16.975], [3.2, 8.208, 20.58], [8.399, 9.592, 22.544], [8.403, 0.04, 18.776], [4.981, 0.374, 18.868], [5.346, 10.397, 15.415], [3.189, 0.17, 20.97], [8.4, 6.866, 22.74], [3.162, 5.512, 20.936], [6.374, 2.968, 20.142], [6.792, 1.358, 18.969], [8.41, 7.912, 18.851], [8.458, 2.63, 18.864], [10.087, 1.312, 19.055], [6.65, 0.501, 23.031], [10.058, 0.23, 20.863], [10.4, 9.132, 16.862], [10.15, 9.63, 24.498], [1.401, 8.337, 24.128], [4.9, 9.588, 22.547], [1.402, 1.618, 22.741], [8.381, 9.28, 20.464], [1.51, 4.156, 20.483], [4.901, 4.34, 22.546], [6.651, 1.937, 24.558], [6.651, 9.628, 24.503], [4.901, 8.334, 24.13], [1.41, 5.422, 19.009], [8.4, 1.618, 22.74], [3.15, 0.501, 23.032], [3.119, 6.804, 19.092], [1.4, 6.867, 22.74], [4.836, 9.469, 20.377], [10.149, 5.752, 23.032], [4.901, 3.086, 24.13], [9.514, 4.326, 16.85], [6.18, 1.303, 15.28], [2.321, 9.462, 16.323], [10.336, 6.601, 17.168], [2.456, 5.261, 11.708], [4.311, 8.311, 16.108], [7.768, 4.646, 15.706], [6.649, 1.65, 16.934], [1.134, 7.706, 16.543], [3.166, 1.514, 18.203], [8.228, 8.918, 16.737], [4.864, 5.507, 18.95], [2.692, 6.879, 17.063], [3.641, 4.174, 14.9], [8.68, 9.731, 12.314], [8.455, 5.36, 18.846], [3.194, 3.086, 19.946], [9.792, 10.342, 14.605], [10.131, 8.216, 20.724]]}, "structure_after_r2SCAN": {"cell_angstrom": [10.5, 10.5, 30.0], "elements": "O O Si O O O O O O Si Si Si Si O O Si O Si O O O Si Si O O Si O O Si O O O O Si O Si Si O O Si O O O O O O O O Si O O O Si O O O O Si Si Si Si O Si Si O O O O O Si O O Hf O O Hf O Hf Hf O O O Hf Hf O O Hf O Hf O Hf O O O Hf O Hf O O O O O Hf O O O O O O O O O O O O O O O O Hf O O Hf Hf O O O Hf O O Hf Hf O O O Hf O O Hf Hf O Hf Hf Hf Pb V O O Pb Pb O O V Pb Pb O O Pb O O O O O", "tags": "1100100101001000111011101110101010011110011010010110010101100001001110102121212121212111222222121111122122221112111121111112112222112222122121221111111111111111111", "positions_angstrom": [[1.664, 3.218, 12.477], [4.557, 8.615, 10.076], [0.344, 5.976, 6.368], [9.718, 9.804, 5.557], [5.529, -0.019, 11.879], [4.152, 6.838, 8.055], [7.251, 0.693, 5.441], [8.935, 4.249, 11.49], [0.529, 8.757, 7.676], [8.969, 0.313, 13.435], [0.458, 9.596, 9.048], [3.5, 6.407, 6.628], [5.797, 6.322, 12.849], [6.832, 5.11, 6.918], [0.654, 3.058, 8.1], [5.507, 4.121, 6.787], [6.97, 10.468, 9.867], [9.572, 8.536, 11.462], [8.002, 5.561, 9.356], [6.113, 8.684, 8.061], [2.709, 2.271, 9.42], [4.216, 3.095, 9.573], [8.169, 5.635, 10.975], [4.323, 5.068, 6.172], [0.577, 8.548, 12.12], [1.792, 9.489, 11.558], [5.392, 4.912, 15.959], [5.189, 3.599, 8.295], [1.083, 2.072, 9.266], [5.562, 2.706, 5.915], [9.831, 1.743, 12.765], [8.28, 10.356, 7.645], [7.626, 0.905, 14.049], [6.818, 10.139, 8.328], [4.544, 0.043, 5.525], [1.203, 1.768, 12.866], [6.833, 5.485, 15.585], [5.49, 7.877, 12.44], [9.687, 9.122, 9.942], [5.759, 1.071, 6.078], [3.595, 9.379, 7.676], [4.419, 5.498, 13.096], [5.219, 2.043, 10.339], [9.48, 6.137, 7.298], [1.464, 0.567, 11.785], [8.721, 3.647, 7.649], [3.735, 7.748, 5.666], [1.774, 9.239, 9.955], [0.486, 8.895, 6.042], [10.407, 2.394, 10.404], [8.982, 7.013, 11.408], [1.92, 6.02, 6.846], [4.563, 8.34, 8.48], [7.702, 1.895, 11.323], [1.916, 9.595, 5.597], [3.874, 4.397, 10.398], [0.292, 7.362, 5.472], [4.751, 9.056, 11.633], [6.334, 1.035, 10.897], [8.717, 0.44, 6.173], [3.476, 9.358, 6.047], [0.119, 4.393, 5.89], [10.071, 3.192, 6.884], [9.159, 2.636, 11.405], [9.642, 1.796, 6.172], [0.574, 0.648, 8.672], [3.22, 9.14, 12.211], [1.636, 1.267, 14.308], [6.681, 6.41, 14.211], [8.234, 5.179, 7.786], [6.72, 5.684, 11.666], [5.866, 0.78, 7.674], [6.991, 5.343, 22.837], [1.746, -0.024, 18.859], [5.242, 6.456, 22.546], [6.905, 6.412, 18.874], [6.99, 3.97, 24.309], [5.17, 3.857, 20.262], [1.744, 2.679, 23.937], [6.912, 7.83, 20.351], [3.493, 3.97, 24.308], [7.07, -0.127, 20.648], [8.743, 7.93, 23.933], [1.069, -0.07, 15.728], [1.745, 9.185, 22.35], [10.813, 2.566, 20.041], [8.735, 3.723, 20.156], [0.498, 1.293, 17.004], [3.491, 5.343, 22.835], [3.492, 9.22, 24.309], [10.492, 0.096, 22.833], [10.492, 3.973, 24.31], [3.493, 1.529, 24.364], [6.993, 6.779, 24.362], [1.802, 9.035, 20.252], [1.744, 3.934, 22.353], [10.523, 6.4, 19.066], [10.427, 5.041, 20.688], [5.182, 7.696, 18.458], [1.674, 7.634, 18.721], [7.063, 5.074, 20.623], [8.741, 3.934, 22.354], [8.743, 2.679, 23.937], [1.432, 7.085, 14.767], [10.492, 1.531, 24.361], [3.492, 6.779, 24.36], [5.242, 1.208, 22.547], [10.492, 6.782, 24.361], [5.242, 2.368, 14.627], [7.198, 6.53, 16.805], [3.521, 7.808, 20.378], [8.741, 9.184, 22.349], [8.715, -0.308, 18.572], [5.321, -0.023, 18.682], [5.385, 10.315, 15.367], [3.526, -0.228, 20.764], [8.742, 6.459, 22.546], [3.495, 5.133, 20.738], [6.696, 2.593, 20.003], [7.101, 1.013, 18.824], [8.763, 7.558, 18.653], [8.781, 2.266, 18.714], [10.413, 0.958, 18.895], [6.992, 0.094, 22.836], [10.385, -0.158, 20.67], [10.685, 8.788, 16.619], [10.492, 9.222, 24.303], [1.744, 7.929, 23.933], [5.242, 9.181, 22.352], [1.744, 1.211, 22.546], [8.719, 8.908, 20.266], [1.862, 3.785, 20.278], [5.243, 3.932, 22.351], [6.993, 1.529, 24.363], [6.993, 9.22, 24.308], [5.243, 7.927, 23.935], [1.755, 5.057, 18.798], [8.742, 1.21, 22.545], [3.492, 0.094, 22.837], [3.452, 6.434, 18.877], [1.742, 6.459, 22.544], [5.166, 9.075, 20.183], [10.491, 5.345, 22.837], [5.243, 2.678, 23.935], [9.726, 4.011, 16.58], [6.258, 1.199, 15.225], [2.626, 9.222, 16.13], [10.684, 6.236, 16.945], [2.472, 5.237, 11.75], [4.612, 8.104, 15.936], [8.017, 4.426, 15.375], [6.782, 1.532, 16.857], [1.432, 7.374, 16.336], [3.496, 1.088, 17.98], [8.503, 8.63, 16.552], [5.204, 5.15, 18.764], [3.021, 6.591, 16.839], [3.763, 4.107, 14.91], [8.714, 9.662, 12.296], [8.794, 4.994, 18.634], [3.535, 2.726, 19.724], [9.936, 10.215, 14.528], [10.468, 7.823, 20.534]]}, "run_times": ["melt and quench of 2 cells with the learned potential PET-MAD, 64 runs (163 atoms): 3,244 to 5,828 s each on 4 vCPUs (AMD EPYC, Intel Xeon).", "r²SCAN relaxation, 127 runs (163 atoms): 108 to 819 s each on 16 vCPUs (AMD EPYC, Intel Xeon).", "HSE06 single point, 4 runs (163 atoms): 756 to 891 s each on 16 vCPUs (AMD EPYC)."]}